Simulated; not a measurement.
{"formula": "KBiHg2F8", "space_group": "Pmmm", "property": "orbital make-up of the electronic states", "method": {"name": "r²SCAN, with Löwdin's projections of the states", "program": "our DFT code", "known_error": "In our tests on 61 crystals, our DFT code and VASP agreed within 0.05 eV on a centre and 1 point on a share nine times in ten, but another choice of orbitals often changes a share by 10 to 60% of itself, and typically moves a centre by 0.1 eV, or by 0.3 for an early metal's d and 0.7 for a metal's p."}, "notes": ["Our DFT code projects the states on free atoms' orbitals, made orthogonal by Löwdin's method, and our own script averages over energy, so counts and shares are approximate.", "A shell's centre is the mean energy of the middle 80% of its filled states, over all its element's atoms, and its marks are the means around their 10% and 90% points. Its count includes its share of the bonds, so a formally empty shell has one too.", "What a shell has below the lowest energy that is counted, as in the 2s bands of N, O and F, is left out, so its count can be short.", "Energies are from the valence-band top, and states are counted down to −12 eV, or −17 for K 3p, Bi 6s and Hg 5d. A shell may have gaps between its marks, so its centre is a mean and needn't be a level. Weight in a distant band can pull a mark far out, and the centre too.", "The shares of the highest filled and the lowest empty state are means over any states that are degenerate with them. Those within 0.3 eV can differ, since a flatter band nearby can outweigh that state.", "These states are calculated without spin–orbit coupling, which would split Bi 6p and Hg 5d."], "caution": "Some of these results are doubtful; see the notes after them.", "values": {"filled_shells": {"K 3p": {"electrons_per_atom": 6.0, "centre_eV": -9.36, "lower_mark_eV": -9.4, "upper_mark_eV": -9.2}, "Bi 6s": {"electrons_per_atom": 1.9, "centre_eV": -7.15, "lower_mark_eV": -9.0, "upper_mark_eV": -0.3}, "Bi 6p": {"electrons_per_atom": 0.9, "centre_eV": -3.84, "lower_mark_eV": -4.9, "upper_mark_eV": -2.4}, "Hg 5d": {"electrons_per_atom": 9.9, "centre_eV": -3.77, "lower_mark_eV": -4.8, "upper_mark_eV": -1.2}, "F 2p": {"electrons_per_atom": 5.7, "centre_eV": -2.33, "lower_mark_eV": -4.5, "upper_mark_eV": -0.7}}, "shares_within_0.3_eV_of_the_valence_band_top_percent": {"F 2p": 74, "Bi 6s": 18, "Hg 5d": 7, "the rest": 1}, "shares_within_0.3_eV_of_the_conduction_band_bottom_percent": {"F 2p": 20, "Bi 6p": 5, "Bi 6s": 2, "the rest": 73}, "shares_of_the_highest_filled_state_percent": {"F 2p": 73, "Bi 6s": 24, "Hg 5d": 2, "the rest": 1}, "shares_of_the_lowest_empty_state_percent": {"F 2p": 18, "Bi 6p": 10, "the rest": 71}}, "structure": {"cell": {"a": 4.045, "b": 5.711, "c": 7.934}, "sites": [["K", "1a", 0, 0, 0], ["Bi", "1c", 0, 0, 0.5], ["Hg", "2t", 0.5, 0.5, 0.2373], ["F", "2o", 0.5, 0.271, 0], ["F", "2p", 0.5, 0.2366, 0.5], ["F", "4u", 0, 0.2612, 0.2769]], "relaxed_in": "r²SCAN", "starting_structure": "a calculated one from the Alexandria database"}, "ground_state": {"method": "r²SCAN", "program": "our DFT code", "energy_above_hull_meV_per_atom": 36, "magnetic_order": "none"}, "notes_on_the_results": {"notes": ["The highest energy at which K 3p holds most of the states is −9.23 eV, and the next band begins 0.15 eV above that.", "The rest of the states lies in shells that aren't named, such as most elements' outer s, or in no orbital, as between the atoms. At the conduction-band bottom it is so large that the named shells are a poor description. Most metals' empty p shells aren't projected on, so their neighbours' counts and shares take in part of that weight.", "The remaining notes are on the crystal's structure and ground state.", "Spin–orbit coupling narrows the gap in r²SCAN little, if at all. In our tests on such compounds of Pb, Bi or Po, that gap was typically 20 to 30% narrower than HSE06's, which may itself be too wide."]}, "run_times": {"this_property": ["Our DFT code, r²SCAN single point with density of states (12 atoms, 120 k-points, 980-point k-mesh for the density of states): 17 s on 16 vCPUs (Intel Xeon)."]}}